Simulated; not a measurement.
{"formula": "CdZnGe2P4", "space_group": "I-4", "property": "point defect", "of": {"defect": "Li on Cd's site"}, "method": {"name": "r²SCAN supercell at one k-point, searched from several starting structures in PBEsol, corrected for its size, and set against HSE06's band edges", "program": "VASP 6.6.1, with our DFT code for the band edges and the permittivity, and pydefect 0.10.1 for the correction", "known_error": "Twenty-four acceptors' levels were 0.26 eV from measured ones on average, and mostly too deep; formation energies were 0.5 eV off for Schottky and Frenkel pairs, nearly all in halides, and a like calculation of neutral oxygen vacancies was 0.8 eV off."}, "notes": ["Charges from +1 to −1 were calculated, in a supercell of 48 atoms whose images lie 10.4 Å apart. There, at one mean-value k-point, away from Γ, VASP relaxed nine defect structures with PBEsol, and then, with r²SCAN, the best at each charge that the defect held. A relaxation stops, often at its first step in the second functional, once it is predicted to gain under 4 meV more in the first or 8 meV in the second, and that gain is counted. One that runs out of steps may have up to 50 meV left. The size correction (after Kumagai and Oba) uses a static permittivity of 12.8 to 12.9 by axis.", "Only the nearest neighbours are listed, so longer bonds may be left out.", "The remaining notes are on the crystal's structure and ground state.", "The gap in r²SCAN is typically 20 to 30% too narrow, by our tests."], "structure": {"cell": {"a": 5.594, "c": 10.817}, "sites": [["Cd", "2a", 0, 0, 0], ["Zn", "2c", 0, 0.5, 0.25], ["Ge", "2b", 0, 0, 0.5], ["Ge", "2d", 0, 0.5, 0.75], ["P", "8g", 0.2311, 0.2379, 0.6302]], "relaxed_in": "r²SCAN", "starting_structure": "a calculated one from the Open Quantum Materials Database"}, "values": {"host_band_gap_eV": 1.84, "stable_charges": [0, -1], "transition_levels": [{"charges": "0/-1", "above_valence_band_eV": 0.03, "below_conduction_band_eV": 1.82, "kind": "shallow acceptor"}], "formation_energy_with_fermi_level_at_valence_band_top_eV": {"+1": 1.7, "0": 1.17, "-1": 1.2}, "formation_energy_with_fermi_level_in_mid_gap_eV": 0.28, "growth_for_these_energies": {"favours_the_defect": "most", "chemical_potentials_from_elements_at_0_K_eV": {"Li": -1.26, "Cd": -0.52}, "in_equilibrium_with": ["the phases into which the crystal would decompose, in its place", "elemental Ge", "solid CdGeP₂ from the Materials Project", "solid LiP₂ (structure by analogy)"]}}, "ground_state": {"method": "r²SCAN", "program": "our DFT code", "energy_above_hull_meV_per_atom": 12, "magnetic_order": "none"}, "notes_on_the_results": {"notes": ["Aligned by the mean electrostatic potential, HSE06's valence-band top lies 0.27 eV below r²SCAN's, and its conduction-band bottom 0.19 eV above r²SCAN's, whose gap is 1.38 eV with the supercell's settings. Unless it is said below, a deep level stays put while those edges move, so its depth changes by that edge's shift.", "The level (0/−1) is shallow: no deeper state of its hole was found by a search that began in PBEsol, and a hydrogen-like model with a calculated band mass of 0.35 free-electron masses binds it by roughly 0.029 eV. No positive state was found to be stable in the gap (though the crossing (+1/−1) lies only 0.25 eV inside the valence band).", "At a charge of −1, it has 4 P at 2.41 Å, where Cd had 4 P at 2.53 Å.", "At a charge of +1 it or the atoms near it can rearrange, but the best such structure that was found misses being stable by 0.52 eV where it comes nearest: it has 4 P at 2.32 to 2.44 Å, where Cd had 4 P at 2.53 Å, and lies 0.4 Å off the site, and 2 P atoms have moved 0.9 to 1.0 Å off their sites, and two P have formed a bond of 2.27 Å.", "These energies put the crystal 12 meV per atom above its competing phases of other formulas, which is within the functional's error, so it is taken as level with them, which narrows the chemical potentials' range or fixes them.", "With the Fermi level less than 0.64 eV below the conduction-band bottom its energy is below zero, so it would form until it had pushed the Fermi level back."]}, "run_times": {"this_property": ["Our DFT code, r²SCAN single point (8 atoms, 4×4×4 k-mesh): 5 s on 4 vCPUs (Intel Xeon 6975P-C).", "Our DFT code, HSE06 single point with band energies (8 atoms, 5×5×5 k-mesh, bands at 2 k-points): 71 s on 16 vCPUs (AMD EPYC).", "Our DFT code, r²SCAN single point with band energies (8 atoms, 128 k-points, bands at 4 k-points): 6 s on 4 vCPUs (AMD EPYC).", "Our DFT code, r²SCAN DFPT Γ-point phonons, permittivity and Born charges with their ground state (8 atoms, 128 k-points, 9×9×9 k-mesh for the density and further k-points of its own for the field's response): 1.7 min on 16 vCPUs (AMD EPYC).", "pydefect, finite-size charge corrections, 8 runs: 2 to 3 s each on 4 vCPUs (AMD EPYC), summing to 20 s.", "Its runs, timed or not, include those on the perfect crystal, and any on an element, but not those behind its hull of competing phases."]}}